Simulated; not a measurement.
{"material": "amorphous SiO₂/largely crystalline HfO₂ with an oxide layer of 50% Ce and 50% W", "family": "dipole layers between amorphous silica and largely crystalline hafnia", "design": {"dopant": "Ce", "codopant": "W", "share": 50}, "added_cations_1e14_per_cm2": {"Ce": 3.63, "W": 3.63}, "method": "Learned potentials made this structure. NEP89 quenched the two films, and PET-MAD relaxed them, and then, with every mass set to 25 u, melted the middle of the stack at 5000 K, held it at 3200 K for 4.5 ps, cooled it to 1400 K in 9 ps and then to 100 K, and relaxed it. r²SCAN at 500 eV (PAW, Γ point, dipole correction) then relaxed it for up to 12 steps, towards 0.12 eV/Å. Atoms tagged 0 stayed where the potentials put them, and those tagged 2 moved as one body. The undoped stacks' and crystalline oxides' values were calculated beforehand in the DFT code, with the same PAW files. A threshold shift is the vacuum step of a blank, which is the same stack with a layer of HfO₂, less this stack's.", "check_against_measurements": "This method missed its check: for six elements, differences between mean shifts were 0.32 V off, where 0.25 was allowed and predicting no change gives 0.44. That supports a large change's direction, and not its size. The other quantities are unchecked. No measured shift was compared for Ce. No measured shift was compared for W.", "limits": "There is no silicon channel, gate metal or fixed charge, and the layer was put at the interface by hand. The potentials have no explicit long-range electrostatics. PET-MAD's energies favour large dipoles more than r²SCAN's do, so it probably exaggerates differences between layers. The slab's free faces can set its gap. The melt's height is fixed by an assumed volume for each oxide, which the added thickness mostly repeats.", "note": "This is one small glass. Its step scatters from glass to glass by 0.6 to 1.2 V, depending on the layer, so only the mean of many is a prediction. A state's shares are as the DFT code divides it among the atoms, and another division would give other shares.", "zero_of_the_shifts": "The blank only adds HfO₂ to HfO₂, which should shift nothing, yet its vacuum step lies 0.26 ± 0.05 V from that of the stack with no layer, for an unknown cause. So the zero of these shifts is unsure by about that much, and those from the blank were mostly more negative than the measured ones.", "threshold_shift_of_all_cells_V": {"mean": -0.465, "standard_error": 0.059, "cells": 124, "mean_from_the_stack_with_no_layer": -0.196}, "r2SCAN": {"vacuum_step_hafnia_less_silica_eV": -1.746, "slab_gap_eV": 1.446, "highest_filled_state_shares": {"O": 0.95, "Si": 0.04, "Hf": 0.0, "Ce": 0.01, "W": 0.0}, "lowest_empty_state_shares": {"O": 0.05, "Si": 0.0, "Hf": 0.0, "Ce": 0.94, "W": 0.0}, "threshold_shift_V": -0.031, "largest_force_left_eV_per_angstrom": 0.164, "dopants": {"Ce": {"effective_coordination_number": 4.86, "oxygen_bond_angstrom": 2.202, "share_of_its_oxygens_on_Si": 0.53, "share_of_its_oxygens_on_Hf": 0.26}, "W": {"effective_coordination_number": 4.41, "oxygen_bond_angstrom": 1.817, "share_of_its_oxygens_on_Si": 0.37, "share_of_its_oxygens_on_Hf": 0.37}}, "Si_O_Si_bridges": 39, "oxygens_on_one_Si": 18, "O_O_bonds": 0}, "structure_from_the_learned_potentials": {"cell_angstrom": [10.5, 10.5, 31.0], "elements": "O O Si O Si Si Si O O O O Si O O O O O O O Si O Si O Si O Si Si O O Si O Si O O O O O Si O O Si O Si Si O O Si O O O O Si Si O O O Si O Si O O O O O O O O Si O Si Si O O O O O Hf O O Hf Hf Hf O O Hf O O O O O Hf O O Hf Hf Hf Hf O O O O O Hf O Hf O O O Hf O O O O O O O Hf Hf Hf Hf Hf O Hf Hf O O O O O O Hf O O Hf O O O Hf O O Hf O O O O O O Ce Ce O Ce O O O W O O O O O O O O O O Ce O O W O W W", "tags": "1010111001001001011010101001001001000011101110100000010011100111011000101121211111112112222112121211112112212112222211111121211111112111122111111111111111111111111111111111", "positions_angstrom": [[3.904, 1.375, 10.25], [4.858, 1.587, 7.903], [5.1, 7.008, 9.787], [4.294, 5.002, 6.981], [9.336, 3.189, 12.508], [1.427, 4.885, 13.012], [7.176, 9.408, 14.238], [9.667, 4.363, 6.386], [8.791, 8.791, 8.529], [0.342, 3.71, 12.724], [9.619, 6.216, 8.049], [8.195, 3.984, 7.006], [4.301, 6.408, 11.06], [8.882, 0.385, 5.434], [7.023, 5.058, 6.65], [8.997, 3.013, 10.93], [2.601, 3.229, 6.17], [4.722, 1.038, 16.155], [6.375, 2.638, 10.31], [2.325, 1.642, 6.27], [6.455, 8.65, 15.568], [7.65, 1.052, 6.28], [6.161, 8.093, 10.388], [9.894, 7.629, 8.785], [2.649, 2.952, 19.056], [5.708, 5.776, 7.238], [1.197, 8.036, 6.51], [5.536, 4.202, 19.723], [0.794, 8.129, 8.107], [0.125, 5.529, 6.955], [7.899, 6.608, 12.839], [8.999, 10.402, 8.535], [2.305, 1.253, 7.874], [6.07, 3.181, 14.673], [0.942, 1.291, 5.528], [7.701, 0.554, 7.832], [5.988, 5.991, 8.826], [3.509, 1.893, 8.78], [6.228, 0.123, 10.728], [8.338, 1.261, 18.797], [4.168, 5.783, 12.552], [0.524, 9.231, 5.657], [7.208, 5.218, 12.484], [6.798, 9.246, 11.357], [8.156, 4.041, 13.186], [8.339, 3.732, 8.603], [3.087, 7.936, 14.753], [3.242, 3.494, 8.79], [4.696, 9.592, 7.346], [5.389, 7.23, 6.576], [7.774, 2.646, 6.227], [4.857, 0.524, 6.645], [4.173, 8.086, 7.254], [7.338, 4.958, 10.872], [3.883, 7.493, 8.748], [3.593, 0.827, 5.661], [7.703, 3.581, 10.1], [3.076, 0.856, 21.068], [8.907, 0.783, 17.333], [1.544, 5.079, 7.615], [6.196, 0.616, 5.747], [9.346, 1.574, 12.953], [2.953, 4.668, 12.469], [10.014, 7.423, 10.374], [0.556, 6.672, 5.889], [9.441, 0.563, 9.934], [3.696, 6.817, 13.732], [10.387, 0.167, 6.014], [2.803, 8.039, 6.393], [2.924, 4.26, 7.385], [5.407, 1.487, 10.975], [10.269, 0.291, 7.625], [2.539, 2.67, 22.861], [8.428, 0.811, 22.723], [6.035, 4.451, 23.742], [5.006, 9.722, 22.166], [1.76, 6.197, 24.719], [4.934, 6.22, 22.337], [3.043, 4.472, 21.095], [1.3, 6.088, 21.157], [3.664, 4.681, 19.209], [3.049, 7.79, 18.595], [2.284, 10.113, 16.424], [8.465, 7.966, 22.741], [9.446, 0.948, 24.497], [5.013, 2.715, 22.311], [0.597, 4.279, 21.601], [6.034, 0.95, 23.749], [8.232, 2.698, 24.843], [3.09, 7.949, 24.68], [6.923, 6.203, 23.124], [3.354, 8.449, 20.591], [9.821, 9.71, 20.161], [1.761, 9.694, 24.722], [3.985, 7.979, 22.84], [6.924, 2.7, 23.124], [1.678, 2.47, 20.842], [8.23, 6.193, 24.839], [6.128, 9.163, 18.008], [0.721, 3.459, 17.009], [3.236, 4.794, 17.123], [0.612, 8.004, 21.407], [9.447, 4.449, 24.484], [8.013, 7.595, 18.933], [6.738, 2.628, 19.234], [3.086, 0.946, 24.67], [0.009, 2.691, 23.78], [8.199, 1.765, 16.253], [6.924, 9.7, 23.127], [8.428, 4.48, 22.732], [2.491, 6.355, 22.839], [8.229, 9.694, 24.85], [0.008, 6.196, 23.783], [0.008, 9.694, 23.792], [6.033, 7.95, 23.751], [0.721, 4.444, 25.556], [4.052, 4.436, 22.87], [3.986, 0.994, 22.842], [5.336, 9.76, 19.967], [9.175, 4.281, 20.807], [4.613, 9.577, 16.503], [8.584, 9.698, 17.138], [9.446, 7.949, 24.492], [9.007, 7.971, 20.76], [3.088, 4.45, 24.668], [1.409, 0.747, 19.288], [8.417, 9.403, 11.482], [2.514, 9.61, 22.852], [7.21, 9.433, 20.98], [6.122, 2.796, 17.367], [6.671, 5.907, 19.233], [4.722, 6.565, 19.05], [0.72, 0.949, 25.566], [9.207, 0.982, 20.79], [0.813, 6.353, 16.93], [1.23, 8.581, 18.506], [0.541, 0.889, 21.708], [1.76, 2.696, 24.717], [0.719, 7.943, 25.564], [7.329, 6.311, 21.1], [1.515, 9.802, 20.794], [7.687, 2.62, 21.139], [8.004, 4.364, 19.098], [10.156, 2.645, 20.117], [6.779, 0.455, 14.584], [0.788, 6.273, 12.621], [5.59, 1.114, 19.807], [3.01, 0.785, 13.21], [2.065, 1.403, 17.443], [3.85, 9.362, 14.458], [0.382, 8.845, 16.529], [5.636, 5.181, 12.901], [6.309, 9.04, 12.898], [9.863, 6.128, 20.363], [10.132, 0.513, 11.642], [0.516, 9.674, 12.396], [1.477, 8.065, 14.747], [6.648, 6.396, 17.196], [1.628, 4.821, 14.643], [8.994, 7.409, 16.285], [2.377, 1.864, 14.563], [2.133, 6.096, 19.339], [3.55, 7.73, 16.397], [1.088, 1.424, 11.407], [10.48, 0.703, 16.983], [9.701, 7.705, 12.483], [8.738, 9.072, 14.163], [3.846, 9.703, 18.416], [1.58, 4.872, 16.438], [4.896, 1.608, 12.5], [6.363, 1.916, 15.744], [7.539, 7.957, 17.119]]}, "structure_after_r2SCAN": {"cell_angstrom": [10.5, 10.5, 31.0], "elements": "O O Si O Si Si Si O O O O Si O O O O O O O Si O Si O Si O Si Si O O Si O Si O O O O O Si O O Si O Si Si O O Si O O O O Si Si O O O Si O Si O O O O O O O O Si O Si Si O O O O O Hf O O Hf Hf Hf O O Hf O O O O O Hf O O Hf Hf Hf Hf O O O O O Hf O Hf O O O Hf O O O O O O O Hf Hf Hf Hf Hf O Hf Hf O O O O O O Hf O O Hf O O O Hf O O Hf O O O O O O Ce Ce O Ce O O O W O O O O O O O O O O Ce O O W O W W", "tags": "1010111001001001011010101001001001000011101110100000010011100111011000101121211111112112222112121211112112212112222211111121211111112111122111111111111111111111111111111111", "positions_angstrom": [[3.914, 1.389, 10.25], [4.858, 1.587, 7.903], [5.064, 6.955, 9.786], [4.294, 5.002, 6.981], [9.31, 3.058, 12.515], [1.392, 4.744, 12.994], [7.216, 9.252, 14.224], [9.667, 4.363, 6.386], [8.791, 8.791, 8.529], [0.315, 3.54, 12.836], [9.619, 6.216, 8.049], [8.195, 3.984, 7.006], [4.27, 6.256, 11.013], [8.882, 0.385, 5.434], [7.023, 5.058, 6.65], [9.04, 2.991, 10.92], [2.601, 3.229, 6.17], [4.734, 0.708, 15.846], [6.411, 2.569, 10.338], [2.325, 1.642, 6.27], [6.498, 8.486, 15.545], [7.65, 1.052, 6.28], [6.087, 8.037, 10.426], [9.894, 7.629, 8.785], [2.605, 2.697, 19.034], [5.708, 5.776, 7.238], [1.197, 8.036, 6.51], [5.506, 3.898, 19.675], [0.794, 8.129, 8.107], [0.125, 5.529, 6.955], [7.859, 6.459, 12.915], [8.999, 10.402, 8.535], [2.305, 1.253, 7.874], [6.065, 3.078, 14.777], [0.942, 1.291, 5.528], [7.701, 0.554, 7.832], [5.988, 5.991, 8.826], [3.509, 1.893, 8.78], [6.157, 0.06, 10.821], [8.307, 0.984, 18.774], [4.132, 5.601, 12.489], [0.524, 9.231, 5.657], [7.172, 5.084, 12.501], [6.755, 9.17, 11.382], [8.098, 3.88, 13.182], [8.339, 3.732, 8.603], [3.07, 7.752, 14.676], [3.242, 3.494, 8.79], [4.696, 9.592, 7.346], [5.389, 7.23, 6.576], [7.774, 2.646, 6.227], [4.857, 0.524, 6.645], [4.173, 8.086, 7.254], [7.337, 4.9, 10.883], [3.883, 7.493, 8.748], [3.593, 0.827, 5.661], [7.726, 3.532, 10.102], [3.039, 0.509, 20.988], [8.889, 0.573, 17.307], [1.544, 5.079, 7.615], [6.196, 0.616, 5.747], [9.289, 1.446, 12.93], [2.914, 4.487, 12.447], [10.024, 7.398, 10.359], [0.556, 6.672, 5.889], [9.418, 0.512, 9.957], [3.664, 6.651, 13.654], [10.387, 0.167, 6.014], [2.803, 8.039, 6.393], [2.924, 4.26, 7.385], [5.388, 1.457, 10.988], [10.269, 0.291, 7.625], [2.503, 2.315, 22.813], [8.384, 0.46, 22.668], [5.995, 4.099, 23.694], [4.966, 9.37, 22.128], [1.72, 5.845, 24.67], [4.9, 5.87, 22.289], [3.005, 4.139, 21.073], [1.243, 5.769, 21.146], [3.638, 4.4, 19.212], [2.977, 7.461, 18.509], [2.273, 9.939, 16.359], [8.425, 7.6, 22.696], [9.405, 0.596, 24.448], [4.979, 2.364, 22.258], [0.535, 3.966, 21.591], [5.993, 0.598, 23.701], [8.191, 2.346, 24.795], [3.05, 7.597, 24.632], [6.883, 5.851, 23.075], [3.335, 8.118, 20.515], [9.756, 9.393, 20.088], [1.72, 9.342, 24.674], [3.945, 7.631, 22.808], [6.883, 2.348, 23.076], [1.628, 2.147, 20.814], [8.189, 5.841, 24.791], [6.16, 8.888, 17.977], [0.625, 3.477, 17.056], [3.263, 4.468, 17.086], [0.561, 7.694, 21.367], [9.407, 4.097, 24.435], [8.006, 7.299, 18.88], [6.669, 2.285, 19.248], [3.046, 0.594, 24.621], [-0.032, 2.339, 23.732], [8.192, 1.639, 16.288], [6.883, 9.348, 23.079], [8.384, 4.15, 22.686], [2.456, 6.013, 22.801], [8.188, 9.342, 24.801], [-0.032, 5.844, 23.735], [-0.033, 9.342, 23.744], [5.992, 7.598, 23.702], [0.68, 4.092, 25.508], [4.023, 4.081, 22.839], [3.934, 0.634, 22.786], [5.285, 9.392, 19.958], [9.125, 3.977, 20.752], [4.648, 9.285, 16.492], [8.587, 9.493, 17.076], [9.405, 7.597, 24.444], [8.978, 7.653, 20.72], [3.048, 4.098, 24.62], [1.325, 0.537, 19.237], [8.366, 9.283, 11.478], [2.493, 9.268, 22.81], [7.162, 9.04, 20.952], [5.924, 2.28, 17.403], [6.659, 5.59, 19.143], [4.706, 6.254, 18.95], [0.68, 0.597, 25.517], [9.196, 0.663, 20.753], [1.121, 6.354, 17.003], [1.269, 8.453, 18.587], [0.508, 0.544, 21.65], [1.719, 2.344, 24.668], [0.679, 7.591, 25.516], [7.301, 5.946, 21.024], [1.487, 9.463, 20.654], [7.659, 2.297, 21.106], [7.948, 4.021, 19.022], [10.123, 2.346, 20.079], [6.892, 0.336, 14.497], [0.744, 6.096, 12.525], [5.591, 0.747, 19.858], [3.349, 0.862, 13.798], [1.976, 1.29, 17.417], [3.855, 9.162, 14.414], [0.399, 8.702, 16.471], [5.586, 4.99, 12.869], [6.3, 8.894, 12.927], [9.834, 5.809, 20.297], [10.147, 0.396, 11.647], [0.443, 9.504, 12.379], [1.461, 7.911, 14.697], [6.669, 6.153, 17.084], [1.615, 4.804, 14.635], [9.08, 7.182, 16.323], [2.394, 1.972, 15.018], [2.118, 5.8, 19.352], [3.572, 7.507, 16.296], [1.086, 1.307, 11.445], [10.45, 0.544, 16.908], [9.661, 7.571, 12.456], [8.776, 8.913, 14.19], [3.863, 9.359, 18.357], [1.624, 4.762, 16.432], [4.902, 1.623, 12.538], [6.397, 1.71, 15.707], [7.563, 7.708, 17.09]]}, "run_times": ["melt and quench of 2 cells with the learned potential PET-MAD, 64 runs (172 atoms): 3,196 to 5,453 s each on 4 vCPUs (AMD EPYC).", "r²SCAN relaxation, 128 runs (172 atoms): 432 to 8,788 s each on 16 vCPUs (AMD EPYC, Intel Xeon).", "HSE06 single point, 4 runs (172 atoms): 599 to 1,943 s each on 16 vCPUs (AMD EPYC, Intel Xeon)."]}